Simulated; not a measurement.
{"series": "A free film of a compound in the phase body-centred tetragonal (P4₂/mnm) with (100) faces, 6 layers of cations thick, in a 2×1 cell, at its crystal's own lattice, with 2 × (H2O taken up) on each face of the cell", "what_changes": "the compound", "about": "These values are gathered from the members' own records, and the series may have further members that aren't given here. A pair of members is compared in the methods that have both. The methods disagree on it if two put it in opposite orders, each by more than any stated margin, and it's otherwise too close to tell if one is within that margin. Signs are counted likewise. A percentage is null where the mean size is within the margin. Agreement between methods doesn't show that they're right.", "quantities": [{"quantity": "the mean surface energy of its two faces, against free H2O at 0 K, in J/m²", "methods_and_checks": ["Single points, in VASP unless another code is named, on r²SCAN+rVV10 structures that the learned potential PET-MAD searched, at 0 K with static nuclei. One-shot HSE06 is HSE06's energy and levels on r²SCAN+rVV10's orbitals, without self-consistency. r²SCAN+rVV10's adsorption energies of water, with no vibrations, against 10 heats measured on oxides' powders: 39% off on average (our mark is 25%), and 10 are too large in size; the changes between them are 59% off (mark 50%), and 26 of 33 go the right way. This missed our marks. r²SCAN+rVV10's adsorption energies of water and ammonia, with no vibrations, against 6 from thermal desorption off single faces of TiO2 and MgO: 24% off on average (our mark is 25%), and 5 are too large in size; the changes between them are 40% off (mark 50%), and 6 of 6 go the right way. This met our marks. r²SCAN+rVV10's surface energies with water, against 7 measured on powders: 62% off on average (our mark is 25%), and 0 are too large in size; the changes between them are 92% off (mark 50%), and 13 of 17 go the right way. This missed our marks. A search with twice the effort, from another seed, found a lower form, by over 0.02 J/m², in 3 of 34 films with an ending or moved ions that keep their phase. The largest gain was 0.09 J/m², or 8% of their mean surface energy. The records give the forms so found, but a film with no such start may have missed as much."], "members": [{"member": "AlN", "note": "It lies on another cut of the crystal than the one that breaks the fewest bonds, on which it ended higher or left its phase. Its cut leaves part of a rumpled layer on each face, so each of its layers here joins parts of two. Like films may lie on either cut, and a difference between them can be mainly due to that. The bare film that its change counts from lies on another cut of the crystal, so that change includes rearranging the film from one cut to the other.", "r²SCAN+rVV10": -1.077, "r²SCAN": -1.15, "PBEsol": -1.055, "LDA": -1.237, "one-shot HSE06": -0.997}, {"member": "GaN", "note": "It lies on another cut of the crystal than the one that breaks the fewest bonds, on which it ended higher or left its phase. Its cut leaves part of a rumpled layer on each face, so each of its layers here joins parts of two. Like films may lie on either cut, and a difference between them can be mainly due to that. The bare film that its change counts from lies on another cut of the crystal, so that change includes rearranging the film from one cut to the other.", "r²SCAN+rVV10": -0.557, "r²SCAN": -0.652, "PBEsol": -0.584, "LDA": -0.715, "one-shot HSE06": -0.534}, {"member": "ZnO", "note": "It lies on another cut of the crystal than the one that breaks the fewest bonds, on which it ended higher or left its phase. Its cut leaves part of a rumpled layer on each face, so each of its layers here joins parts of two. Like films may lie on either cut, and a difference between them can be mainly due to that. The bare film that its change counts from lies on another cut of the crystal, so that change includes rearranging the film from one cut to the other.", "r²SCAN+rVV10": -0.214, "r²SCAN": -0.284, "PBEsol": -0.297, "LDA": -0.411, "one-shot HSE06": -0.293}], "agreement": {"margin": 0.02, "all methods": {"on_each_member's_sign": {"agree": 3, "disagree": 0}, "on_each_pair's_order": {"agree": 3, "disagree": 0}}, "r²SCAN against r²SCAN+rVV10": {"on_each_member's_sign": {"agree": 3, "disagree": 0}, "on_each_pair's_order": {"agree": 3, "disagree": 0}, "mean_difference": -0.0793, "mean_absolute_difference_as_percent_of_the_mean_size": 12.9, "mean_absolute_difference_in_changes_between_members_as_percent_of_their_mean_size": 2.9}, "PBEsol against r²SCAN+rVV10": {"on_each_member's_sign": {"agree": 3, "disagree": 0}, "on_each_pair's_order": {"agree": 3, "disagree": 0}, "mean_difference": -0.0293, "mean_absolute_difference_as_percent_of_the_mean_size": 7.1, "mean_absolute_difference_in_changes_between_members_as_percent_of_their_mean_size": 12.2}, "LDA against r²SCAN+rVV10": {"on_each_member's_sign": {"agree": 3, "disagree": 0}, "on_each_pair's_order": {"agree": 3, "disagree": 0}, "mean_difference": -0.172, "mean_absolute_difference_as_percent_of_the_mean_size": 27.9, "mean_absolute_difference_in_changes_between_members_as_percent_of_their_mean_size": 4.5}, "one-shot HSE06 against r²SCAN+rVV10": {"on_each_member's_sign": {"agree": 3, "disagree": 0}, "on_each_pair's_order": {"agree": 3, "disagree": 0}, "mean_difference": 0.008, "mean_absolute_difference_as_percent_of_the_mean_size": 9.8, "mean_absolute_difference_in_changes_between_members_as_percent_of_their_mean_size": 18.4}}}, {"quantity": "the film's energy over the compound's usual crystal, against free H2O at 0 K, in meV per cation", "methods_and_checks": ["Single points, in VASP unless another code is named, on r²SCAN+rVV10 structures that the learned potential PET-MAD searched, at 0 K with static nuclei. One-shot HSE06 is HSE06's energy and levels on r²SCAN+rVV10's orbitals, without self-consistency. r²SCAN+rVV10's adsorption energies of water, with no vibrations, against 10 heats measured on oxides' powders: 39% off on average (our mark is 25%), and 10 are too large in size; the changes between them are 59% off (mark 50%), and 26 of 33 go the right way. This missed our marks. r²SCAN+rVV10's adsorption energies of water and ammonia, with no vibrations, against 6 from thermal desorption off single faces of TiO2 and MgO: 24% off on average (our mark is 25%), and 5 are too large in size; the changes between them are 40% off (mark 50%), and 6 of 6 go the right way. This met our marks. r²SCAN+rVV10's surface energies with water, against 7 measured on powders: 62% off on average (our mark is 25%), and 0 are too large in size; the changes between them are 92% off (mark 50%), and 13 of 17 go the right way. This missed our marks. A search with twice the effort, from another seed, found a lower form, by over 0.02 J/m², in 3 of 34 films with an ending or moved ions that keep their phase. The largest gain was 0.09 J/m², or 8% of their mean surface energy. The records give the forms so found, but a film with no such start may have missed as much."], "members": [{"member": "AlN", "note": "It lies on another cut of the crystal than the one that breaks the fewest bonds, on which it ended higher or left its phase. Its cut leaves part of a rumpled layer on each face, so each of its layers here joins parts of two. Like films may lie on either cut, and a difference between them can be mainly due to that. The bare film that its change counts from lies on another cut of the crystal, so that change includes rearranging the film from one cut to the other.", "r²SCAN+rVV10": -111.4, "r²SCAN": -131.7, "PBEsol": -102.4, "LDA": -129.0, "one-shot HSE06": -102.7}, {"member": "GaN", "note": "It lies on another cut of the crystal than the one that breaks the fewest bonds, on which it ended higher or left its phase. Its cut leaves part of a rumpled layer on each face, so each of its layers here joins parts of two. Like films may lie on either cut, and a difference between them can be mainly due to that. The bare film that its change counts from lies on another cut of the crystal, so that change includes rearranging the film from one cut to the other.", "r²SCAN+rVV10": 24.8, "r²SCAN": -5.5, "PBEsol": 8.2, "LDA": -4.8, "one-shot HSE06": 7.2}, {"member": "ZnO", "note": "It lies on another cut of the crystal than the one that breaks the fewest bonds, on which it ended higher or left its phase. Its cut leaves part of a rumpled layer on each face, so each of its layers here joins parts of two. Like films may lie on either cut, and a difference between them can be mainly due to that. The bare film that its change counts from lies on another cut of the crystal, so that change includes rearranging the film from one cut to the other.", "r²SCAN+rVV10": 36.9, "r²SCAN": 12.7, "PBEsol": 6.8, "LDA": -3.4, "one-shot HSE06": -3.7}], "agreement": {"margin": 3.0, "all methods": {"on_each_member's_sign": {"agree": 1, "disagree": 2}, "on_each_pair's_order": {"agree": 2, "disagree": 1}}, "r²SCAN against r²SCAN+rVV10": {"on_each_member's_sign": {"agree": 2, "disagree": 1}, "on_each_pair's_order": {"agree": 3, "disagree": 0}, "mean_difference": -24.9, "mean_absolute_difference_as_percent_of_the_mean_size": 43.2, "mean_absolute_difference_in_changes_between_members_as_percent_of_their_mean_size": 6.7}, "PBEsol against r²SCAN+rVV10": {"on_each_member's_sign": {"agree": 3, "disagree": 0}, "on_each_pair's_order": {"agree": 2, "disagree": 0, "too_close_to_tell": 1}, "mean_difference": -12.6, "mean_absolute_difference_as_percent_of_the_mean_size": 32.2, "mean_absolute_difference_in_changes_between_members_as_percent_of_their_mean_size": 26.4}, "LDA against r²SCAN+rVV10": {"on_each_member's_sign": {"agree": 1, "disagree": 2}, "on_each_pair's_order": {"agree": 2, "disagree": 0, "too_close_to_tell": 1}, "mean_difference": -29.2, "mean_absolute_difference_as_percent_of_the_mean_size": 50.5, "mean_absolute_difference_in_changes_between_members_as_percent_of_their_mean_size": 15.3}, "one-shot HSE06 against r²SCAN+rVV10": {"on_each_member's_sign": {"agree": 2, "disagree": 1}, "on_each_pair's_order": {"agree": 2, "disagree": 1}, "mean_difference": -16.5, "mean_absolute_difference_as_percent_of_the_mean_size": 38.6, "mean_absolute_difference_in_changes_between_members_as_percent_of_their_mean_size": 33.2}}}, {"quantity": "the film's gap, in eV", "methods_and_checks": ["Single points, in VASP unless another code is named, on r²SCAN+rVV10 structures that the learned potential PET-MAD searched, at 0 K with static nuclei. One-shot HSE06 is HSE06's energy and levels on r²SCAN+rVV10's orbitals, without self-consistency. The crystals' ionisation energies in HSE06, one-shot or self-consistent, against 9 from photoemission on oxides and GaN: 7% off on average (our mark is 10%), and 3 are too large in size; the changes between them are 71% off (mark 50%), and 24 of 27 go the right way. This missed our marks. A search with twice the effort, from another seed, found a lower form, by over 0.02 J/m², in 3 of 34 films with an ending or moved ions that keep their phase. The largest gain was 0.09 J/m², or 8% of their mean surface energy. The records give the forms so found, but a film with no such start may have missed as much. With hydrogen on the faces, the levels depend on which of several nearly tied arrangements is lowest. In 33 of our first 94 watered films with several forms, those within 0.1 eV of each other differed by over 0.5 eV in the vacuum's step, and by up to 1.9 eV, or 30% of an ionisation energy. One-shot gaps are wider than self-consistent ones by 10% in TiO2, 32% in CeO2, and within 5% of them in our other compounds that had both."], "members": [{"member": "AlN", "note": "It lies on another cut of the crystal than the one that breaks the fewest bonds, on which it ended higher or left its phase. Its cut leaves part of a rumpled layer on each face, so each of its layers here joins parts of two. Like films may lie on either cut, and a difference between them can be mainly due to that. The bare film that its change counts from lies on another cut of the crystal, so that change includes rearranging the film from one cut to the other.", "r²SCAN+rVV10": 4.51, "one-shot HSE06": 5.18}, {"member": "GaN", "note": "It lies on another cut of the crystal than the one that breaks the fewest bonds, on which it ended higher or left its phase. Its cut leaves part of a rumpled layer on each face, so each of its layers here joins parts of two. Like films may lie on either cut, and a difference between them can be mainly due to that. The bare film that its change counts from lies on another cut of the crystal, so that change includes rearranging the film from one cut to the other.", "r²SCAN+rVV10": 2.47, "one-shot HSE06": 3.32}, {"member": "ZnO", "note": "It lies on another cut of the crystal than the one that breaks the fewest bonds, on which it ended higher or left its phase. Its cut leaves part of a rumpled layer on each face, so each of its layers here joins parts of two. Like films may lie on either cut, and a difference between them can be mainly due to that. The bare film that its change counts from lies on another cut of the crystal, so that change includes rearranging the film from one cut to the other.", "r²SCAN+rVV10": 1.48, "one-shot HSE06": 2.89}], "agreement": {"margin": 0.05, "one-shot HSE06 against r²SCAN+rVV10": {"on_each_member's_sign": {"agree": 3, "disagree": 0}, "on_each_pair's_order": {"agree": 3, "disagree": 0}, "mean_difference": 0.977, "mean_absolute_difference_as_percent_of_the_mean_size": 34.6, "mean_absolute_difference_in_changes_between_members_as_percent_of_their_mean_size": 24.4}}}, {"quantity": "the crystal's ionisation energy through the film's faces, as their mean, in eV", "methods_and_checks": ["Single points, in VASP unless another code is named, on r²SCAN+rVV10 structures that the learned potential PET-MAD searched, at 0 K with static nuclei. One-shot HSE06 is HSE06's energy and levels on r²SCAN+rVV10's orbitals, without self-consistency. The crystals' ionisation energies in HSE06, one-shot or self-consistent, against 9 from photoemission on oxides and GaN: 7% off on average (our mark is 10%), and 3 are too large in size; the changes between them are 71% off (mark 50%), and 24 of 27 go the right way. This missed our marks. A search with twice the effort, from another seed, found a lower form, by over 0.02 J/m², in 3 of 34 films with an ending or moved ions that keep their phase. The largest gain was 0.09 J/m², or 8% of their mean surface energy. The records give the forms so found, but a film with no such start may have missed as much. With hydrogen on the faces, the levels depend on which of several nearly tied arrangements is lowest. In 33 of our first 94 watered films with several forms, those within 0.1 eV of each other differed by over 0.5 eV in the vacuum's step, and by up to 1.9 eV, or 30% of an ionisation energy. One-shot gaps are wider than self-consistent ones by 10% in TiO2, 32% in CeO2, and within 5% of them in our other compounds that had both."], "members": [{"member": "AlN", "note": "It lies on another cut of the crystal than the one that breaks the fewest bonds, on which it ended higher or left its phase. Its cut leaves part of a rumpled layer on each face, so each of its layers here joins parts of two. Like films may lie on either cut, and a difference between them can be mainly due to that. The bare film that its change counts from lies on another cut of the crystal, so that change includes rearranging the film from one cut to the other.", "r²SCAN+rVV10": 5.58, "one-shot HSE06": 6.15}, {"member": "GaN", "note": "It lies on another cut of the crystal than the one that breaks the fewest bonds, on which it ended higher or left its phase. Its cut leaves part of a rumpled layer on each face, so each of its layers here joins parts of two. Like films may lie on either cut, and a difference between them can be mainly due to that. The bare film that its change counts from lies on another cut of the crystal, so that change includes rearranging the film from one cut to the other.", "r²SCAN+rVV10": 5.34, "one-shot HSE06": 5.88}, {"member": "ZnO", "note": "It lies on another cut of the crystal than the one that breaks the fewest bonds, on which it ended higher or left its phase. Its cut leaves part of a rumpled layer on each face, so each of its layers here joins parts of two. Like films may lie on either cut, and a difference between them can be mainly due to that. The bare film that its change counts from lies on another cut of the crystal, so that change includes rearranging the film from one cut to the other.", "r²SCAN+rVV10": 5.32, "one-shot HSE06": 6.4}], "agreement": {"margin": 0.05, "one-shot HSE06 against r²SCAN+rVV10": {"on_each_member's_sign": {"agree": 3, "disagree": 0}, "on_each_pair's_order": {"agree": 1, "disagree": 1, "too_close_to_tell": 1}, "mean_difference": 0.73, "mean_absolute_difference_as_percent_of_the_mean_size": 13.5, "mean_absolute_difference_in_changes_between_members_as_percent_of_their_mean_size": 207.7}}}, {"quantity": "the energy of the change from the bare film, against free H2O at 0 K, in eV for each (H2O taken up)", "methods_and_checks": ["Single points, in VASP unless another code is named, on r²SCAN+rVV10 structures that the learned potential PET-MAD searched, at 0 K with static nuclei. One-shot HSE06 is HSE06's energy and levels on r²SCAN+rVV10's orbitals, without self-consistency. r²SCAN+rVV10's adsorption energies of water, with no vibrations, against 10 heats measured on oxides' powders: 39% off on average (our mark is 25%), and 10 are too large in size; the changes between them are 59% off (mark 50%), and 26 of 33 go the right way. This missed our marks. r²SCAN+rVV10's adsorption energies of water and ammonia, with no vibrations, against 6 from thermal desorption off single faces of TiO2 and MgO: 24% off on average (our mark is 25%), and 5 are too large in size; the changes between them are 40% off (mark 50%), and 6 of 6 go the right way. This met our marks. r²SCAN+rVV10's surface energies with water, against 7 measured on powders: 62% off on average (our mark is 25%), and 0 are too large in size; the changes between them are 92% off (mark 50%), and 13 of 17 go the right way. This missed our marks. A search with twice the effort, from another seed, found a lower form, by over 0.02 J/m², in 3 of 34 films with an ending or moved ions that keep their phase. The largest gain was 0.09 J/m², or 8% of their mean surface energy. The records give the forms so found, but a film with no such start may have missed as much."], "members": [{"member": "AlN", "note": "It lies on another cut of the crystal than the one that breaks the fewest bonds, on which it ended higher or left its phase. Its cut leaves part of a rumpled layer on each face, so each of its layers here joins parts of two. Like films may lie on either cut, and a difference between them can be mainly due to that. The bare film that its change counts from lies on another cut of the crystal, so that change includes rearranging the film from one cut to the other.", "r²SCAN+rVV10": -3.073, "r²SCAN": -2.966, "PBEsol": -2.803, "LDA": -3.076, "one-shot HSE06": -2.718}, {"member": "GaN", "note": "It lies on another cut of the crystal than the one that breaks the fewest bonds, on which it ended higher or left its phase. Its cut leaves part of a rumpled layer on each face, so each of its layers here joins parts of two. Like films may lie on either cut, and a difference between them can be mainly due to that. The bare film that its change counts from lies on another cut of the crystal, so that change includes rearranging the film from one cut to the other.", "r²SCAN+rVV10": -2.228, "r²SCAN": -2.119, "PBEsol": -1.953, "LDA": -2.223, "one-shot HSE06": -1.888}, {"member": "ZnO", "note": "It lies on another cut of the crystal than the one that breaks the fewest bonds, on which it ended higher or left its phase. Its cut leaves part of a rumpled layer on each face, so each of its layers here joins parts of two. Like films may lie on either cut, and a difference between them can be mainly due to that. The bare film that its change counts from lies on another cut of the crystal, so that change includes rearranging the film from one cut to the other.", "r²SCAN+rVV10": -1.268, "r²SCAN": -1.174, "PBEsol": -1.083, "LDA": -1.327, "one-shot HSE06": -1.074}], "agreement": {"margin": 0.03, "all methods": {"on_each_member's_sign": {"agree": 3, "disagree": 0}, "on_each_pair's_order": {"agree": 3, "disagree": 0}}, "r²SCAN against r²SCAN+rVV10": {"on_each_member's_sign": {"agree": 3, "disagree": 0}, "on_each_pair's_order": {"agree": 3, "disagree": 0}, "mean_difference": 0.103, "mean_absolute_difference_as_percent_of_the_mean_size": 4.7, "mean_absolute_difference_in_changes_between_members_as_percent_of_their_mean_size": 0.8}, "PBEsol against r²SCAN+rVV10": {"on_each_member's_sign": {"agree": 3, "disagree": 0}, "on_each_pair's_order": {"agree": 3, "disagree": 0}, "mean_difference": 0.243, "mean_absolute_difference_as_percent_of_the_mean_size": 11.1, "mean_absolute_difference_in_changes_between_members_as_percent_of_their_mean_size": 5.0}, "LDA against r²SCAN+rVV10": {"on_each_member's_sign": {"agree": 3, "disagree": 0}, "on_each_pair's_order": {"agree": 3, "disagree": 0}, "mean_difference": -0.019, "mean_absolute_difference_as_percent_of_the_mean_size": 1.0, "mean_absolute_difference_in_changes_between_members_as_percent_of_their_mean_size": 3.5}, "one-shot HSE06 against r²SCAN+rVV10": {"on_each_member's_sign": {"agree": 3, "disagree": 0}, "on_each_pair's_order": {"agree": 3, "disagree": 0}, "mean_difference": 0.296, "mean_absolute_difference_as_percent_of_the_mean_size": 13.5, "mean_absolute_difference_in_changes_between_members_as_percent_of_their_mean_size": 8.9}}}, {"quantity": "the mean surface stress, in N/m", "methods_and_checks": ["Single points, in VASP unless another code is named, on r²SCAN+rVV10 structures that the learned potential PET-MAD searched, at 0 K with static nuclei. One-shot HSE06 is HSE06's energy and levels on r²SCAN+rVV10's orbitals, without self-consistency. It hasn't been checked against measurements. A search with twice the effort, from another seed, found a lower form, by over 0.02 J/m², in 3 of 34 films with an ending or moved ions that keep their phase. The largest gain was 0.09 J/m², or 8% of their mean surface energy. The records give the forms so found, but a film with no such start may have missed as much."], "members": [{"member": "AlN", "note": "It lies on another cut of the crystal than the one that breaks the fewest bonds, on which it ended higher or left its phase. Its cut leaves part of a rumpled layer on each face, so each of its layers here joins parts of two. Like films may lie on either cut, and a difference between them can be mainly due to that. The bare film that its change counts from lies on another cut of the crystal, so that change includes rearranging the film from one cut to the other.", "r²SCAN+rVV10": 2.86}, {"member": "GaN", "note": "It lies on another cut of the crystal than the one that breaks the fewest bonds, on which it ended higher or left its phase. Its cut leaves part of a rumpled layer on each face, so each of its layers here joins parts of two. Like films may lie on either cut, and a difference between them can be mainly due to that. The bare film that its change counts from lies on another cut of the crystal, so that change includes rearranging the film from one cut to the other.", "r²SCAN+rVV10": 2.66}, {"member": "ZnO", "note": "It lies on another cut of the crystal than the one that breaks the fewest bonds, on which it ended higher or left its phase. Its cut leaves part of a rumpled layer on each face, so each of its layers here joins parts of two. Like films may lie on either cut, and a difference between them can be mainly due to that. The bare film that its change counts from lies on another cut of the crystal, so that change includes rearranging the film from one cut to the other.", "r²SCAN+rVV10": 1.58}]}]}